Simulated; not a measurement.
{"formula": "MoNi3Pt3", "space_group": "P6_3/m", "property": "electric field gradients and quadrupole couplings", "method": {"name": "r²SCAN", "program": "our DFT code", "known_error": "These runs use's own PAW data, which differ from the ground state's."}, "notes": ["The gradients are for atoms at rest. Vzz is the tensor's principal value of largest size. A coupling is the size of eQVzz/h, for the isotope's tabulated quadrupole moment Q (Stone, IAEA, INDC(NDS)-0833, 2021).", "Spin–orbit coupling is left out, which can move the gradients at and beside Pt. In our tests it moved some heavy elements' by next to nothing, and Bi's in Bi₂Se₃ by over half.", "We haven't compared a gradient at Pt with measurement, so the known error doesn't cover it."], "caution": "Some of these results are doubtful; see the notes after them.", "structure": {"cell": {"a": 7.057, "c": 4.316}, "sites": [["Mo", "2c", "1/3", "2/3", 0.25], ["Ni", "6h", 0.4878, 0.1065, 0.25], ["Pt", "6h", 0.052, 0.7961, 0.25]], "relaxed_in": "r²SCAN", "starting_structure": "a calculated one from the Alexandria database"}, "values": {"sites": {"Mo": {"Vzz_1e21_V_per_m2": 1.57, "asymmetry": 0.0, "isotope": "95Mo", "quadrupole_coupling_size_MHz": 0.835, "highest_NQR_line_MHz": 0.25}, "Ni": {"Vzz_1e21_V_per_m2": -2.17, "asymmetry": 1.0, "isotope": "61Ni", "quadrupole_coupling_size_MHz": 8.5, "highest_NQR_line_MHz": 4.9}, "Pt": {"Vzz_1e21_V_per_m2": 11.8, "asymmetry": 0.07, "Vzz_axis": "at right angles to c (along its bonds to Mo and Pt)"}}}, "ground_state": {"method": "r²SCAN", "program": "our DFT code", "energy_above_hull_meV_per_atom": 118, "magnetic_order": "none"}, "notes_on_the_results": {"notes": ["Among the atoms of Pt, Vzz lies along 3 different directions.", "By Löwdin's projections in our DFT code, Pt's d orbitals hold 8.96 electrons, and dxy + dx²−y² − (dxz + dyz)/2 − dz² is +0.08, with z along the axis of Vzz. These counts move charge from anions to cations, so they compare only between sites with like neighbours, and to about 0.03 electron. A positive imbalance makes Vzz more positive, but uneven p orbitals, which aren't counted, often outweigh it.", "The gradient at Pt is what is left of large parts that cancel.", "The gradient at Ni is less sure than the known error says. In our repeats of gradients over 0.3 × 10²¹ V/m² that passed our other checks, our DFT code's and VASP's sizes differed by over a quarter at 17 of 48 sites of Ni, against 4% of the sites of most other elements.", "At Mo and Ni, a coarser mesh of k-points may change the gradient by up to a quarter, or by 0.04 × 10²¹ V/m² where it is small.", "Where the asymmetry is near 1, Vzz's sign and axis say little."]}, "run_times": {"this_property": ["Our DFT code, r²SCAN single point with electric field gradients (14 atoms, 1,215 k-points): 74 s on 4 vCPUs (Intel Xeon).", "Our DFT code, r²SCAN single point with electric field gradients on a coarser k-mesh as a check (14 atoms, 588 k-points): 2.0 min on 4 vCPUs (Intel Xeon).", "Our DFT code, r²SCAN single point (14 atoms, 588 k-points): 17 s on 16 vCPUs (Intel Xeon).", "Together these used 18 vCPU-minutes."]}}